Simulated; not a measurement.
{"formula": "FrDyTe4", "space_group": "P4/nbm", "property": "band gap", "method": {"name": "HSE06, without phonons or spin–orbit coupling, but for the values that name the coupling", "program": "our DFT code", "known_error": "In our tests on six semiconductors with 4f electrons in the core, HSE06's gap was narrower than the measured one, mostly an edge of absorption, by 0.35 eV on average and by up to 0.6."}, "notes": ["HSE06's band edges were sought on its k-mesh, at points where the ground state's bands lie at or near their edges, and where its own levels pointed to a narrower gap. So a place that symmetry doesn't fix is usually taken from those bands, and is only rough.", "Real 4f levels can lie within the gap, and absorb light below it.", "Coordinates of k are in the reciprocal axes of the conventional cell.", "The remaining notes are on the crystal's structure and ground state.", "Nearly all the compounds of Fr from which the hull is built are copies of like elements' compounds, so a missing competing phase is likelier than usual.", "Dy is calculated as trivalent, with its 4f electrons held in the core, so their moment and levels are left out. Its PAW file is pslibrary's, regenerated with an added f projector that was set by agreement with VASP.", "The ground state's values with spin–orbit coupling are our DFT code's without it, plus the changes that VASP finds in r²SCAN, since our DFT code can't add it with our PAW files that hold 4f electrons in the core."], "values": {"band_gap_eV": 0.68, "gap_type": "indirect", "valence_top_at": "Γ", "conduction_bottom_at": "near k = (0.29, 0.29, 0)", "least_direct_gap_eV": 1.34, "least_direct_gap_at": "Γ", "band_gap_with_spin_orbit_eV": 0.63, "least_direct_gap_with_spin_orbit_eV": 1.28}, "structure": {"origin_choice": 2, "cell": {"a": 6.851, "c": 9.563}, "sites": [["Fr", "2a", 0.25, 0.25, 0], ["Dy", "2b", 0.25, 0.25, 0.5], ["Te", "8m", 0.1054, 0.8946, 0.311]], "relaxed_in": "r²SCAN+rVV10", "starting_structure": "a guess, made by putting other elements into another crystal's structure, with its cell estimated from like compounds, by learned potentials and a fit to DFT's volumes"}, "ground_state": {"method": "r²SCAN+rVV10", "program": "our DFT code", "energy_above_hull_meV_per_atom": 0, "band_gap_eV": 0.34, "band_gap_with_spin_orbit_eV": 0.29, "magnetic_order_without_4f_moments": "none"}, "notes_on_the_results": {"notes": ["The gap with spin–orbit coupling is HSE06's, less the 0.05 eV that the coupling takes from the gap in VASP's r²SCAN on this structure. That is only an estimate. The least direct gap with it is estimated in the same way. The coupling can't be added in our DFT code, since our PAW files with 4f electrons in the core are only scalar-relativistic."]}, "run_times": {"this_property": ["Our DFT code, HSE06 single point with band energies (12 atoms, 3×3×3 k-mesh, bands at 6 k-points): 4.1 min on 32 vCPUs (Intel Xeon)."]}}